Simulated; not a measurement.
{"formula": "La4Ti3O8S4", "space_group": "C2", "property": "effective masses", "method": {"name": "r²SCAN without spin–orbit coupling or phonons, as the bare bands' conductivity masses, averaged over each edge's carriers at 300 K", "program": "The DFT code and BoltzTraP2 26.3.1", "known_error": "We have no test on bands as narrow as its holes', whose masses depend strongly on the functional, and whose real carriers often hop as small polarons, while in our tests the electrons' masses of 12 semiconductors were 8% off HSE06's."}, "notes": ["A carrier's mass is the harmonic mean over directions.", "The distance to the next band is the least at one k-point, among the states within 0.1 eV of the edge.", "Values are capped at 50 mₑ. A heavier mass is only rough, and the interpolation's noise can make it far too light.", "Coordinates of k are in the reciprocal axes of the conventional cell.", "The remaining notes are on the crystal's structure and ground state.", "The gap in r²SCAN is typically 20 to 30% too narrow, by our tests."], "caution": "Some of these results are doubtful; see the notes after them.", "values": {"electron_mass_mₑ": 2.3, "electron_masses_by_direction_mₑ": {"along b": 0.79, "along a": 36, "normal to the ab plane": "over 50"}, "electron_density_of_states_mass_mₑ": 3.6, "effective_density_of_conduction_states_at_300_K_per_cm3": 1.7e+20, "conduction_bottom_at": "zone-boundary point k = (1, 0, −0.5)", "distance_to_the_next_conduction_band_eV": 0.45, "hole_mass_mₑ": 3.0, "hole_masses_by_direction_mₑ": {"along a": 2.0, "along b": 2.1, "normal to the ab plane": "over 50"}, "hole_density_of_states_mass_mₑ": 3.1, "effective_density_of_valence_states_at_300_K_per_cm3": 1.4e+20, "valence_top_at": "Γ", "distance_to_the_next_valence_band_eV": 0.0}, "structure": {"cell": {"a": 18.589, "b": 3.938, "c": 17.874, "beta": 110.3}, "sites": [["La", "4c", 0.0503, 0.0049, 0.1843], ["La", "4c", 0.1341, 0.991, 0.4388], ["La", "4c", 0.1876, 0, 0.6771], ["La", "4c", 0.2031, 0.4877, 0.0707], ["Ti", "2a", 0, 0.5832, 0], ["Ti", "2b", 0, 0.3107, 0.5], ["Ti", "4c", 0.0099, 0.5327, 0.6884], ["Ti", "4c", 0.1493, 0.4608, 0.8277], ["O", "4c", 0.0054, 0.988, 0.3106], ["O", "4c", 0.0407, 0.4856, 0.4244], ["O", "4c", 0.0433, 0.4871, 0.8064], ["O", "4c", 0.0651, 0.4962, 0.103], ["O", "4c", 0.075, 0.0282, 0.5507], ["O", "4c", 0.1141, 0.5008, 0.7036], ["O", "4c", 0.1644, 0.0006, 0.8212], ["O", "4c", 0.2154, 0.4905, 0.9343], ["S", "4c", 0.0798, 0.9839, 0.9714], ["S", "4c", 0.1312, 0.4943, 0.3101], ["S", "4c", 0.2123, 0.503, 0.5647], ["S", "4c", 0.2166, 0.9957, 0.1989]], "relaxed_in": "r²SCAN", "starting_structure": "a calculated one from the Materials Project"}, "ground_state": {"method": "r²SCAN", "program": "dft", "energy_above_hull_meV_per_atom": 0, "magnetic_order": "none"}, "notes_on_the_results": {"notes": ["Electrons, whose edge lies at the zone-boundary point k = (1, 0, −0.5): 0.79 mₑ along b, 35.5 along a and 7600 normal to the ab plane, with a harmonic mean of 2.31. Their density-of-states mass, with all bands and valleys, is 3.55 mₑ. At the edge's own wavevector, the next band lies 0.60 eV higher. Among the states within 0.1 eV of the edge, that vertical distance falls to about 0.45 eV.", "Holes, whose edge lies at Γ: 1.97 mₑ along a, 2.15 along b and 57 normal to the ab plane, with a harmonic mean of 3.03. Their density-of-states mass, with all bands and valleys, is 3.14 mₑ. At the edge's own wavevector, the next band lies 0.05 eV lower. Among the states within 0.1 eV of the edge, that vertical distance falls to zero.", "HSE06 puts the conduction bottom at zone-boundary point k = (1, 0, 0), so the electrons' masses may differ from these.", "With spin–orbit coupling the valence top is at a point near k = (0, 0, 0.17), so the holes' masses may differ from these."]}, "run_times": {"this_property": ["r²SCAN single point with band energies, 6 runs (38 atoms, 24 k-points): from 16 s (bands at 1 k-point) to 3.5 min (bands at 320 k-points) on 16 vCPUs (AMD EPYC), summing to 11 min.", "BoltzTraP2, band interpolation and Boltzmann transport (38 atoms, 6 bands, 359 irreducible k-points): 3 s on 4 vCPUs (AMD EPYC).", "Together these used 3.0 vCPU-hours."]}}